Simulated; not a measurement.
{"formula": "Y2Mo4O15", "space_group": "P2_1/c", "property": "relaxed structure and ground state", "method": {"name": "PBE", "program": "VASP 6.6.1", "in_general": "The crystal is relaxed with density functional theory in VASP, a plane-wave PAW code, using PBE, a GGA functional, with spin. DFT starts from a learned potential's guess (PET-MAD or PET-OMat) where that lies near the starting structure, and from the starting structure too where the guess goes far. A few collinear magnetic orders are tried wherever a moment survives, and the relaxation keeps the starting symmetry unless such an order lowers it. All this is at 0 K, for perfectly ordered crystals, without zero-point energy, spin–orbit coupling, a Hubbard U or long-range dispersion forces. VASP gives the energies, forces and stresses, and our own optimiser moves the atoms and the cell, with the stress corrected for the finite cutoff."}, "values": {"volume_Å3_per_atom": 16.73, "density_g_per_cm3": 3.79, "formation_energy_eV_per_atom": -2.458, "band_gap_eV": 3.33, "least_direct_gap_eV": 3.4, "magnetic_order": "none"}, "structure": {"cell": {"a": 7.005, "b": 9.654, "c": 10.734, "beta": 104.48}, "sites": [["Y", "4e", 0.294, 0.0239, 0.7268], ["Mo", "4e", 0.1206, 0.0912, 0.1552], ["Mo", "4e", 0.4238, 0.742, 0.9915], ["O", "2a", 0, 0, 0], ["O", "4e", 0.0376, 0.0256, 0.2852], ["O", "4e", 0.1167, 0.2275, 0.6503], ["O", "4e", 0.2692, 0.6383, 0.3848], ["O", "4e", 0.2859, 0.65, 0.0827], ["O", "4e", 0.3701, 0.0466, 0.186], ["O", "4e", 0.3849, 0.1669, 0.8995], ["O", "4e", 0.4692, 0.1267, 0.599]], "relaxed_in": "PBE", "starting_structure": "a measured one from the Crystallography Open Database", "before_relaxation": {"space_group": "P2_1/c", "cell": {"a": 6.819, "b": 9.591, "c": 10.53, "beta": 105.59}, "sites": [["Y", "4e", 0.2874, 0.023, 0.7232], ["Mo", "4e", 0.1211, 0.0951, 0.1561], ["Mo", "4e", 0.4183, 0.7432, 0.9887], ["O", "2a", 0, 0, 0], ["O", "4e", 0.0547, 0.028, 0.2933], ["O", "4e", 0.1112, 0.2242, 0.6464], ["O", "4e", 0.2545, 0.6345, 0.3824], ["O", "4e", 0.2776, 0.6528, 0.0796], ["O", "4e", 0.3781, 0.0569, 0.1832], ["O", "4e", 0.3824, 0.1682, 0.8995], ["O", "4e", 0.4782, 0.127, 0.6028]]}}, "measured": ["Measured at an unlisted temperature: a = 6.819 Å, b = 9.591 Å, c = 10.530 Å and β = 105.59° (Laufer et al., New Journal of Chemistry, 2013; COD 7054112). The relaxed volume is 6.0% larger. In the measured cell, the relaxed fractional coordinates put every atom within 0.13 Å of its measured place."], "notes_on_the_results": {"notes": ["Relaxed Y₂Mo₄O₁₅: space group P2_1/c, 42 atoms in the primitive cell, 16.73 Å³ per atom, 3.79 g/cm³", "Neighbours: Y has 7 O at 2.27 to 2.40 Å. Mo1 and Mo2 have 4 O at 1.75 to 1.89 Å [MoO₄ tetrahedron, angles 105 to 116°]. O1 has 2 Mo at 1.89 Å (180° apart). O2, O3, O4, O5, O6, O7 and O8 have 1 Mo at 1.75 to 1.79 Å and 1 Y at 2.27 to 2.40 Å. The shortest Y–Mo distance is 3.62 Å and Mo–Mo 3.77 Å.", "Formation energy: −2.458 eV per atom, from hcp Y (space group P6_3/mmc), bcc Mo (space group Im-3m) and O₂ molecules.", "Magnetism: no moments survive from a start with parallel spins.", "Band gap (PBE): 3.33 eV, indirect, from the zone-boundary point k = (0.5, 0, 0) to Γ. The least direct gap is 3.40 eV, at Γ. Here k is in the reciprocal axes of the conventional cell."]}, "run_times": {"this_calculation": ["The learned potential PET-MAD, first guess at the structure, which DFT may not use (42 atoms): 17 s on 4 vCPUs (AMD EPYC).", "VASP, PBE single point, 2 runs (42 atoms): 5.7 min (36 k-points) and 7.4 min (12 k-points, spin-polarised, light settings) on 32 vCPUs (AMD EPYC).", "The learned potential PET-OMat, finite-difference Hessian to precondition DFT's relaxation (42 atoms): 16 s on 4 vCPUs (Intel Xeon).", "VASP, PBE relaxation (42 atoms, 12 k-points, 6 steps): 18 min on 32 vCPUs (AMD EPYC).", "VASP, PBE single point with band energies (42 atoms, 16 k-points, bands at 83 k-points): 26 min on 32 vCPUs (AMD EPYC).", "Together these used 30 vCPU-hours."]}}